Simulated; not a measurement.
{"formula": "Sr2PtRuO6", "space_group": "C2/m", "property": "Mössbauer parameters", "of": {"nucleus": "99Ru"}, "method": {"name": "r²SCAN", "program": "dft", "known_error": "In our tests its isomer shifts missed 11 measured ones by 0.06 mm/s on average, of a range of 1.9."}, "notes": ["The parameters are for atoms at rest. Velocities are for the γ ray of 89.4 keV. The coupling is eQVzz, for the excited level's tabulated quadrupole moment Q of +231 mb (Stone, IAEA, INDC(NDS)-0833, 2021).", "The hyperfine field rests on the calculated magnetic order, leaves out its orbital and dipolar parts, which can be as large, and isn't given as a value. In our tests on two oxides, with parallel spins, it was 0.9 and 2.9 times the measured one.", "The isomer shift is against Ru metal, from the density at the nucleus by a straight line that is fitted to the measured shifts of 11 sites. Four of those are complex ions, which we calculated in salts of our own choice. We haven't compared this nucleus's calculated couplings with measured ones.", "Spin–orbit coupling is left out, which can move the gradients at and beside Pt. In our tests it moved some heavy elements' by next to nothing, and Bi's in Bi₂Se₃ by over half.", "The gradients are those of the magnetic state, whose order, uneven filling of the orbitals or slight distortion can give a site a gradient or an asymmetry that the structure's symmetry forbids.", "The gradient at Ru depends on how its open d shell is filled, which spin–orbit coupling, left out here, can change. In our tests on four salts of Fe with nearly degenerate d orbitals, the splittings were mostly 1.6 to 3 times too large.", "The remaining notes are on the crystal's structure and ground state.", "Without a U, r²SCAN can turn an insulating oxide or halide with moments into a metal.", "The magnetic orders were compared without spin–orbit coupling, which is strong on Ru, and can change which is lowest.", "r²SCAN can give a metal moments that are too large, or that the real one lacks, and can choose the wrong order."], "structure": {"cell": {"a": 9.693, "b": 5.537, "c": 5.686, "beta": 125.62}, "sites": [["Sr", "4i", 0.2511, 0, 0.7448], ["Pt", "2a", 0, 0, 0], ["Ru", "2d", 0, 0.5, 0.5], ["O", "4i", 0.2536, 0, 0.1728], ["O", "8j", 0.0467, 0.2505, 0.3035]], "relaxed_in": "r²SCAN", "starting_structure": "a calculated one from the Alexandria database"}, "values": {"sites": {"Ru": {"isomer_shift_mm_per_s": -0.29, "quadrupole_coupling_mm_per_s": 0.72, "Vzz_1e21_V_per_m2": 9.35, "asymmetry": 0.52, "Vzz_axis": "along b", "contact_hyperfine_field_T": null}}}, "ground_state": {"method": "r²SCAN", "program": "dft", "energy_above_hull_meV_per_atom": 76, "magnetic_order": "antiferromagnetic"}, "notes_on_the_results": {"notes": ["At Ru the calculation gives a contact hyperfine field of size 38.5 T.", "By Löwdin's projections, Ru's d orbitals hold 6.17 electrons, and dxy + dx²−y² − (dxz + dyz)/2 − dz² is +0.24, with z along the axis of Vzz. These counts move charge from anions to cations, so they compare only between sites with like neighbours, and to about 0.03 electron. A positive imbalance makes Vzz more positive, but uneven p orbitals, which aren't counted, often outweigh it."]}, "run_times": {"this_property": ["r²SCAN single point with electric field gradients, 2 runs (20 atoms, spin-polarised): 76 s (768 k-points) and 88 s (375 k-points) on 16 vCPUs.", "r²SCAN single point (20 atoms, 400 k-points, spin-polarised): 83 s on 16 vCPUs (Intel Xeon).", "Together these used 66 vCPU-minutes."]}}